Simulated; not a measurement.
{"formula": "SrMn3(CO3)4", "space_group": "R32", "property": "electric field gradients and quadrupole couplings", "method": {"name": "r²SCAN+U (U = 1.7 eV on Mn)", "program": "dft", "known_error": "In our tests on 74 crystals, none a known magnet or with a U, 83 quadrupole couplings lay typically 10% from the measured ones, but small ones can be far off, and in four salts with nearly degenerate d orbitals Fe's Mössbauer splittings were mostly 1.6 to 3 times too large."}, "notes": ["The gradients are for atoms at rest. Vzz is the tensor's principal value of largest size. A coupling is the size of eQVzz/h, for the isotope's tabulated quadrupole moment Q (Stone, IAEA, INDC(NDS)-0833, 2021). A site's number counts its element's sites in the structure's order.", "The gradients are those of the magnetic state, whose order, uneven filling of the orbitals or slight distortion can give a site a gradient or an asymmetry that the structure's symmetry forbids. Where it makes a site's atoms differ, the largest is given. An NQR line leaves out the hyperfine field of that order, which would split it.", "The remaining notes are on the crystal's structure and ground state.", "In our tests on oxides of divalent Mn or Ni, the gap in r²SCAN with a U was mostly too narrow, by up to 1.8 eV.", "r²SCAN+U can choose the wrong magnetic order, or give one to a crystal that really has none."], "caution": "Some of these results are doubtful; see the notes after them.", "values": {"sites": {"Sr": {"Vzz_1e21_V_per_m2": -4.5, "asymmetry": 0.0, "isotope": "87Sr", "quadrupole_coupling_size_MHz": 33.2, "highest_NQR_line_MHz": 5.53}, "Mn": {"Vzz_1e21_V_per_m2": -1.02, "asymmetry": 0.75, "Vzz_axis": "at 46° to its shortest bond (to O)", "isotope": "55Mn", "quadrupole_coupling_size_MHz": 8.13, "highest_NQR_line_MHz": 2.24}, "C1": {"Vzz_1e21_V_per_m2": 2.9, "asymmetry": 0.0}, "C2": {"Vzz_1e21_V_per_m2": 2.93, "asymmetry": 0.07}, "O1": {"Vzz_1e21_V_per_m2": 12.3, "asymmetry": 0.89, "isotope": "17O", "quadrupole_coupling_size_MHz": 7.6, "highest_NQR_line_MHz": 2.05}, "O2": {"Vzz_1e21_V_per_m2": -12.9, "asymmetry": 0.96, "isotope": "17O", "quadrupole_coupling_size_MHz": 7.99, "highest_NQR_line_MHz": 2.13}, "O3": {"Vzz_1e21_V_per_m2": 12.5, "asymmetry": 0.96, "isotope": "17O", "quadrupole_coupling_size_MHz": 7.74, "highest_NQR_line_MHz": 2.06}}}, "structure": {"cell": {"a": 9.816, "c": 8.2}, "sites": [["Sr", "3a", 0, 0, 0], ["Mn", "9d", 0.5389, 0, 0], ["C", "3b", 0, 0, 0.5], ["C", "9e", 0.4577, 0, 0.5], ["O", "9e", 0.5896, 0, 0.5], ["O", "9e", 0.8688, 0, 0.5], ["O", "18f", 0.0043, 0.207, 0.1828]], "relaxed_in": "r²SCAN+U (U = 1.7 eV on Mn)", "starting_structure": "a calculated one from the Alexandria database"}, "ground_state": {"method": "r²SCAN+U", "program": "dft", "energy_above_hull_meV_per_atom": 20, "magnetic_order": "antiferromagnetic"}, "notes_on_the_results": {"notes": ["By Löwdin's projections, Mn's d orbitals hold 5.19 electrons, and dxy + dx²−y² − (dxz + dyz)/2 − dz² is 0.00, with z along the axis of Vzz. These counts move charge from anions to cations, so they compare only between sites with like neighbours, and to about 0.03 electron. A positive imbalance makes Vzz more positive, but uneven p orbitals, which aren't counted, often outweigh it.", "Where the asymmetry is near 1, Vzz's sign and axis say little."]}, "run_times": {"this_property": ["r²SCAN+U single point with electric field gradients (40 atoms, 88 k-points, spin-polarised): 61 s on 16 vCPUs (AMD EPYC).", "r²SCAN+U single point (40 atoms, 88 k-points, spin-polarised): 70 s on 16 vCPUs (AMD EPYC).", "Together these used 35 vCPU-minutes."]}}